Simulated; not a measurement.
{"molecule": "W(CO)2(NO)", "what": "How dicarbonyl(nitrosyl)tungsten ionises, takes up an electron and breaks into ions, in the gas", "formula": "C2NO3W", "ligands": {"CO": "carbonyl", "NO": "nitrosyl"}, "about": "Each species is calculated as one molecule in vacuum, in its lowest form found. Molecules are chosen to fill series, and some have never been made.", "series": ["The ions of M(CO)2(NO), in the gas", "The ions of W(CO)2L (L neutral), in the gas", "The ions of W(CO)ₙ(NO), in the gas", "Ions by the loss of CO from M(CO)2(NO), in the gas", "Ions by the loss of CO from W(CO)2L (L neutral), in the gas", "Ions by the loss of NO from M(CO)2(NO), in the gas", "Ions by the loss of L from W(CO)2L (L neutral), in the gas", "Ions by the loss of NO from W(CO)ₙ(NO), in the gas"], "method": {"program": "PySCF 2.15.1, with density fitting. Our own code converges most of its orbitals, by direct minimisation, moves the atoms, and does some of its sums in a faster order.", "structures": "Relaxed in ωB97X-D3(BJ) and def2-TZVP (def2-SVP on C and H past 12 atoms), with core potentials beyond Kr, and with diffuse s and p functions for an anion. Differences of its forces gave the harmonic vibrations. Hirshfeld's charges and spins rest on spherical, spin-restricted Hartree–Fock atoms in their ground configurations, with fractional fillings.", "search": "A neutral's shapes, conformers and spins were searched with the learned potential OrbMol-v2, and then with DFT. Each ion was relaxed in its likely spins, first in def2-SVP, from the neutral's structure, from forms that the potential proposed and, with up to 8 atoms, from stretched and bent ones. It's the lowest form that any start reached, even if its bonds changed. Other isomers weren't searched for, and may lie lower.", "energies": "Differences of single points on those structures, with all electrons and scalar relativity (X2C), in x2c-TZVPPall with diffuse s, p and d functions (on H, x2c-TZVPall with a diffuse s). Each electronic state is the lowest found in ωB97X-D3(BJ), and the other methods start from it. Open shells are unrestricted, and so is a singlet where that was found to lower it. The main method is ωB97M-V, whose VV10 term is added after convergence, and B2GP-PLYP is a double hybrid. Each species has the spin that is lowest in ωB97M-V, unless all three other functionals put another lower. PBE0, and r²SCAN more so, tend to spread a hole or an extra electron too widely, which makes such ions too stable. An anion counts only if it holds its electron, in ωB97M-V and at its own structure, since the energy of one that doesn't depends on the basis.", "CCSD(T)": "On BHandHLYP's determinant of the same state, in x2c-QZVPPall with diffuse s to f functions (on H, x2c-TZVPPall with diffuse s and p). The empty orbitals are cut to the natural ones with fillings over about 10⁻⁴, and MP2 adds the rest. The valence is correlated, with the outer core of groups 1 to 12 and the filled d shell of groups 13 and 14. It isn't extrapolated to a complete basis.", "shared_terms": "Every method's value includes the same spin–orbit shift, from two-component X2C with Boettger's screening, in a split-valence basis, with 30% exact and 70% non-collinear Slater exchange, whose spin part is scaled where a transition metal's spin would otherwise change. In tests that scaling itself lowered a state by up to 0.14 eV (2% of an ionisation energy), and which states had it isn't recorded. The shift can also miss much of a degenerate level's lowering, which matters most in small radicals of heavy metals. Adiabatic values and thresholds are for 0 K, with the same unscaled zero-point energies. Vertical ones have none. An affinity is positive where the anion lies below the neutral.", "neutrals_whose_search_was_refined_in_PBE0-D3(BJ)_in_dft": ["W(CO)2(NO)", "CO", "W(CO)2", "NO"]}, "checks_against_measurements": ["On 24 measured vertical ionisation energies of transition metals' compounds (d⁰ and d¹⁰ halides and oxides, metallocenes and two carbonyls), ωB97M-V is off by a mean of 0.22 eV (2.3%), which passes the limit of 5% that was set beforehand, as do its trends. It had no case like this one, so this counts as unchecked.", "On 23 measured adiabatic ionisation energies of transition metals' compounds (small oxides, carbonyls, Cp compounds and three monofluorides), ωB97M-V is off by a mean of 0.22 eV (2.9%), which passes the limit of 5% that was set beforehand, as do its trends. It had no case like this one, so this counts as unchecked.", "On 36 measured adiabatic electron affinities of transition metals' compounds (mostly oxides and carbonyls, with only two halides), ωB97M-V is off by a mean of 0.20 eV (9.8%), which passes the limit of 12% that was set beforehand, as do its trends. It had no case like this one, so this counts as unchecked.", "On 14 measured vertical detachment energies (two thirds of them of metal halides' closed-shell anions), ωB97M-V is off by a mean of 0.13 eV (2.7%), but that is too few to judge. It gave no value for 1 more. Its mean signed error is -2.0%, and its largest is 0.22 eV. Its differences between related molecules are 17% off, and 5 of the 5 that are clearly not zero have the right sign. The other methods' mean errors are PBE0-D3(BJ) 11.1% on 14, r²SCAN-D4 15.0% on 14, B2GP-PLYP-D3(BJ) 5.4% on 14, CCSD(T) 1.2% on 14.", "On 16 measured thresholds of dissociative ionisation (of halomethanes, three hydrides and three carbonyls), ωB97M-V is off by a mean of 0.25 eV (2.1%), which passes the limit of 3% that was set beforehand, as do its trends. It had no case like this one, so this counts as unchecked.", "Vertical affinities and the other thresholds have no check of their own."], "check_of_the_search": "120 of these molecules, of up to 25 atoms, were drawn at random and calculated again from other starts, with twice the search. Of 63 main-group ones, 59 kept their ionisation energies and adiabatic affinity within 0.05 eV (about 0.5% of an ionisation energy), and in 1 a value changed by over 0.2 eV or only one search found the ion. Of 57 with a transition metal, 54 kept their ionisation energies and adiabatic affinity within 0.05 eV (about 0.5% of an ionisation energy), and in none a value changed by over 0.2 eV or only one search found the ion.", "check_in_a_second_code": "Psi4 1.11 repeated ωB97M-V's single points for 56 small molecules drawn at random, from its own first guess and with no search for the electronic state. Of 99 adiabatic ionisation energies and affinities, 88 agree within 0.02 eV (about 0.2% of an ionisation energy, or 1% of an affinity), and 9 differ by over 0.1 eV. In 8 of those Psi4's total energies are the higher, as they would be if it stopped in a higher state. The median difference is 0.3 meV. ", "doubts": ["Some of these results are doubtful; see the notes after them."], "ionisation": {"vertical_ionisation_energy": {"eV": {"ωB97M-V": 7.21, "PBE0-D3(BJ)": 7.37, "r²SCAN-D4": 7.36, "B2GP-PLYP-D3(BJ)": 6.96, "CCSD(T)": 7.14}, "agreement": "They agree on its sign, and span 0.41 eV (6% of ωB97M-V's).", "of_which_eV": {"spin–orbit": 0.08}}, "adiabatic_ionisation_energy": {"eV": {"ωB97M-V": 6.78, "PBE0-D3(BJ)": 6.98, "r²SCAN-D4": 7.08, "B2GP-PLYP-D3(BJ)": 6.65, "CCSD(T)": 6.82}, "agreement": "They agree on its sign, and span 0.43 eV (6% of ωB97M-V's).", "of_which_eV": {"zero-point": 0.06, "spin–orbit": 0.08}}, "the_ion's_relaxation_from_the_neutral's_structure_in_ωB97M-V_eV": -0.49, "the_orbital_that_is_emptied_in_ωB97M-V": {"percent_on": {"W 5d": 35, "O 2p": 19, "C 2p": 15, "N 2p": 14, "beyond the free atoms' filled and partly filled shells": 8}, "rms_radius_Å": 2.1, "without_that_electron_it_is_a": "singlet"}}, "attachment": {"vertical_electron_affinity": {"eV": {"ωB97M-V": 1.72, "PBE0-D3(BJ)": 1.79, "r²SCAN-D4": 1.82, "B2GP-PLYP-D3(BJ)": 1.62, "CCSD(T)": 1.83}, "agreement": "They agree on its sign, and span 0.21 eV (12% of ωB97M-V's).", "of_which_eV": {"spin–orbit": 0.0}}, "adiabatic_electron_affinity": {"eV": {"ωB97M-V": 1.83, "PBE0-D3(BJ)": 1.89, "r²SCAN-D4": 1.96, "B2GP-PLYP-D3(BJ)": 1.62, "CCSD(T)": 1.96}, "agreement": "They agree on its sign, and span 0.34 eV (19% of ωB97M-V's).", "of_which_eV": {"zero-point": 0.03, "spin–orbit": -0.03}}, "anion's_vertical_detachment_energy": {"eV": {"ωB97M-V": 2.21, "PBE0-D3(BJ)": 2.26, "r²SCAN-D4": 2.25, "B2GP-PLYP-D3(BJ)": 2.41, "CCSD(T)": 2.36}, "agreement": "They agree on its sign, and span 0.20 eV (9% of ωB97M-V's).", "of_which_eV": {"spin–orbit": 0.0}}, "the_ion's_relaxation_from_the_neutral's_structure_in_ωB97M-V_eV": -0.1, "the_extra_electron's_orbital_in_the_relaxed_anion_in_ωB97M-V": {"percent_on": {"O 2p": 26, "W 5d": 25, "N 2p": 19, "W 6s": 11, "C 2p": 6, "C 2s": 4, "beyond the free atoms' filled and partly filled shells": 8}, "rms_radius_Å": 2.1, "note": "One of the two states is a broken-symmetry singlet, which can make this orbital too local.", "without_that_electron_it_is_a": "doublet"}}, "breaking": {"a_threshold_is": "The least energy that an electron has to bring, for two parts at rest in their lowest forms. An ion can appear later than that, since no barrier or rate of breaking is calculated, and attachment happens only at the molecule's resonances, which aren't calculated either. A negative threshold means that the step gives out energy. To break a bond into neutrals or an ion pair, an electron usually has to excite the molecule first, which can take several eV more than the energy given. Only the breaks that are listed were calculated, and another, such as one within a ligand or the loss of H2 or HX, may need less.", "breaks": [{"parts": [{"species": "W(CO)(NO)", "name": "carbonyl(nitrosyl)tungsten", "spins": {"W(CO)(NO)": "doublet", "W(CO)(NO)⁺": "triplet", "W(CO)(NO)⁻": "singlet"}, "in_ωB97M-V_eV": {"adiabatic ionisation energy": 7.2, "adiabatic electron affinity": 1.79}}, {"species": "CO", "name": "carbon monoxide", "spins": {"CO": "singlet", "CO⁺": "doublet"}, "in_ωB97M-V_eV": {"adiabatic ionisation energy": 14.21}, "notes": ["No form of CO⁻ was found that holds its electron and lies less than 1 eV above CO, in ωB97X-D3(BJ) and without zero-point energy."]}], "thresholds": [{"bond dissociation energy at 0 K": "W(CO)2(NO) → W(CO)(NO) + CO", "eV": {"ωB97M-V": 1.84, "PBE0-D3(BJ)": 2.19, "r²SCAN-D4": 2.29, "B2GP-PLYP-D3(BJ)": 2.51, "CCSD(T)": 1.83}, "agreement": "They agree on its sign, and span 0.68 eV (37% of ωB97M-V's).", "of_which_eV": {"zero-point": -0.07, "spin–orbit": 0.11}}, {"dissociative ionisation": "e⁻ + W(CO)2(NO) → W(CO)(NO)⁺ + CO + 2 e⁻", "eV": {"ωB97M-V": 9.03, "PBE0-D3(BJ)": 9.59, "r²SCAN-D4": 9.8, "B2GP-PLYP-D3(BJ)": 9.99, "CCSD(T)": 9.3}, "agreement": "They agree on its sign, and span 0.96 eV (11% of ωB97M-V's).", "of_which_eV": {"zero-point": -0.07, "spin–orbit": 0.13}, "dissociation_energy_of_W(CO)2(NO)⁺_into_these_in_ωB97M-V_eV": 2.25}, {"dissociative ionisation": "e⁻ + W(CO)2(NO) → W(CO)(NO) + CO⁺ + 2 e⁻", "eV": {"ωB97M-V": 16.05, "PBE0-D3(BJ)": 16.16, "r²SCAN-D4": 16.13, "B2GP-PLYP-D3(BJ)": 16.53, "CCSD(T)": 15.83}, "agreement": "They agree on its sign, and span 0.70 eV (4% of ωB97M-V's).", "of_which_eV": {"zero-point": -0.07, "spin–orbit": 0.11}, "dissociation_energy_of_W(CO)2(NO)⁺_into_these_in_ωB97M-V_eV": 9.27}, {"dissociative attachment": "e⁻ + W(CO)2(NO) → W(CO)(NO)⁻ + CO", "eV": {"ωB97M-V": 0.04, "PBE0-D3(BJ)": 0.44, "r²SCAN-D4": 0.52, "B2GP-PLYP-D3(BJ)": 0.41, "CCSD(T)": -0.24}, "agreement": "They disagree on its sign, and span 0.76 eV.", "of_which_eV": {"zero-point": -0.09, "spin–orbit": 0.08}, "dissociation_energy_of_W(CO)2(NO)⁻_into_these_in_ωB97M-V_eV": 1.87}, {"ion pair": "e⁻ + W(CO)2(NO) → W(CO)(NO)⁻ + CO⁺ + e⁻", "eV": {"ωB97M-V": 14.26, "PBE0-D3(BJ)": 14.42, "r²SCAN-D4": 14.36, "B2GP-PLYP-D3(BJ)": 14.43, "CCSD(T)": 13.76}, "agreement": "They agree on its sign, and span 0.67 eV (5% of ωB97M-V's).", "of_which_eV": {"zero-point": -0.09, "spin–orbit": 0.08}}]}, {"parts": [{"species": "W(CO)2", "name": "dicarbonyltungsten", "spins": {"W(CO)2": "triplet", "W(CO)2⁺": "quartet", "W(CO)2⁻": "doublet"}, "in_ωB97M-V_eV": {"adiabatic ionisation energy": 7.09, "adiabatic electron affinity": 1.56}}, {"species": "NO", "name": "nitric oxide", "spins": {"NO": "doublet", "NO⁺": "singlet", "NO⁻": "triplet"}, "in_ωB97M-V_eV": {"adiabatic ionisation energy": 9.35, "adiabatic electron affinity": 0.11}}], "thresholds": [{"bond dissociation energy at 0 K": "W(CO)2(NO) → W(CO)2 + NO", "eV": {"ωB97M-V": 2.95, "PBE0-D3(BJ)": 3.35, "r²SCAN-D4": 3.66, "B2GP-PLYP-D3(BJ)": 3.48, "CCSD(T)": 3.3}, "agreement": "They agree on its sign, and span 0.71 eV (24% of ωB97M-V's).", "of_which_eV": {"zero-point": -0.08, "spin–orbit": 0.13}}, {"dissociative ionisation": "e⁻ + W(CO)2(NO) → W(CO)2⁺ + NO + 2 e⁻", "eV": {"ωB97M-V": 10.05, "PBE0-D3(BJ)": 10.72, "r²SCAN-D4": 11.16, "B2GP-PLYP-D3(BJ)": 10.96, "CCSD(T)": 10.64}, "agreement": "They agree on its sign, and span 1.11 eV (11% of ωB97M-V's).", "of_which_eV": {"zero-point": -0.08, "spin–orbit": 0.15}, "dissociation_energy_of_W(CO)2(NO)⁺_into_these_in_ωB97M-V_eV": 3.27}, {"dissociative ionisation": "e⁻ + W(CO)2(NO) → W(CO)2 + NO⁺ + 2 e⁻", "eV": {"ωB97M-V": 12.3, "PBE0-D3(BJ)": 12.92, "r²SCAN-D4": 13.25, "B2GP-PLYP-D3(BJ)": 12.81, "CCSD(T)": 12.51}, "agreement": "They agree on its sign, and span 0.95 eV (8% of ωB97M-V's).", "of_which_eV": {"zero-point": -0.05, "spin–orbit": 0.13}, "dissociation_energy_of_W(CO)2(NO)⁺_into_these_in_ωB97M-V_eV": 5.52}, {"dissociative attachment": "e⁻ + W(CO)2(NO) → W(CO)2⁻ + NO", "eV": {"ωB97M-V": 1.39, "PBE0-D3(BJ)": 1.75, "r²SCAN-D4": 2.01, "B2GP-PLYP-D3(BJ)": 1.85, "CCSD(T)": 1.5}, "agreement": "They agree on its sign, and span 0.62 eV (45% of ωB97M-V's).", "of_which_eV": {"zero-point": -0.09, "spin–orbit": 0.1}, "dissociation_energy_of_W(CO)2(NO)⁻_into_these_in_ωB97M-V_eV": 3.22}, {"dissociative attachment": "e⁻ + W(CO)2(NO) → W(CO)2 + NO⁻", "eV": {"ωB97M-V": 2.84, "PBE0-D3(BJ)": 3.15, "r²SCAN-D4": 3.36, "B2GP-PLYP-D3(BJ)": 3.42, "CCSD(T)": 3.29}, "agreement": "They agree on its sign, and span 0.58 eV (20% of ωB97M-V's).", "of_which_eV": {"zero-point": -0.11, "spin–orbit": 0.13}, "dissociation_energy_of_W(CO)2(NO)⁻_into_these_in_ωB97M-V_eV": 4.68}, {"ion pair": "e⁻ + W(CO)2(NO) → W(CO)2⁺ + NO⁻ + e⁻", "eV": {"ωB97M-V": 9.94, "PBE0-D3(BJ)": 10.52, "r²SCAN-D4": 10.87, "B2GP-PLYP-D3(BJ)": 10.9, "CCSD(T)": 10.63}, "agreement": "They agree on its sign, and span 0.96 eV (10% of ωB97M-V's).", "of_which_eV": {"zero-point": -0.12, "spin–orbit": 0.16}}]}], "notes": ["In ωB97M-V the lowest dissociative ionisation here is e⁻ + W(CO)2(NO) → W(CO)(NO)⁺ + CO + 2 e⁻, at 9.03 eV. It's the lowest in the other methods too.", "In ωB97M-V the lowest dissociative attachment here is e⁻ + W(CO)2(NO) → W(CO)(NO)⁻ + CO, at 0.04 eV. It's the lowest in the other methods too."]}, "structures": [{"species": "W(CO)2(NO)", "spin": "doublet", "⟨S²⟩_in_ωB97M-V": 0.78, "in_ωB97X-D3(BJ)": {"parts": [{"part": "W", "count": 1, "Hirshfeld_charge_e": 0.41, "Hirshfeld_spin": 0.36}, {"part": "CO", "count": 1, "distances_Å": {"W–C": 1.944}, "Hirshfeld_charge_e": -0.09, "Hirshfeld_spin": 0.06}, {"part": "CO", "count": 1, "distances_Å": {"W–C": 1.948}, "Hirshfeld_charge_e": -0.12, "Hirshfeld_spin": 0.17}, {"part": "NO", "count": 1, "distances_Å": {"W–N": 1.792}, "Hirshfeld_charge_e": -0.2, "Hirshfeld_spin": 0.41}], "angles_degrees": {"C–W–C": [83], "C–W–N": [93, 101]}, "zero_point_energy_eV": 0.643, "harmonic_wavenumbers_cm⁻¹": "61 87 98 276 386 412 437 479 492 584 601 610 1762 1998 2084", "atoms_Å": "W 0.000 0.000 0.000; C 1.668 -0.819 -0.569; O 2.668 -1.303 -0.865; C 1.141 1.557 0.260; O 1.855 2.423 0.522; N 0.077 -0.739 1.630; O 0.330 -1.129 2.712"}}, {"species": "W(CO)2(NO)⁺", "spin": "singlet", "spins_relaxed": ["singlet", "triplet", "quintet"], "starts_relaxed": {"by the learned potential": 40, "by DFT": 16}, "in_ωB97X-D3(BJ)": {"parts": [{"part": "W", "count": 1, "Hirshfeld_charge_e": 0.75}, {"part": "CO", "count": 2, "distances_Å": {"W–C": 1.979}, "Hirshfeld_charge_e": 0.1}, {"part": "NO", "count": 1, "distances_Å": {"W–N": 1.774}, "Hirshfeld_charge_e": 0.05}], "angles_degrees": {"C–W–C": [88], "C–W–N": [88]}, "zero_point_energy_eV": 0.698, "harmonic_wavenumbers_cm⁻¹": "92 101 109 408 416 422 440 460 580 627 630 667 1926 2158 2223", "atoms_Å": "W 0.000 0.000 0.000; C 1.399 -1.187 -0.743; O 2.214 -1.869 -1.131; C 1.451 1.179 0.650; O 2.294 1.823 1.042; N 0.124 -0.899 1.524; O 0.223 -1.479 2.507"}}, {"species": "W(CO)2(NO)⁻", "spin": "singlet", "⟨S²⟩_in_ωB97M-V": 0.35, "spins_relaxed": ["singlet", "triplet"], "electronic_energies_of_other_low_spins_over_this_one_eV": {"triplet": {"ωB97M-V": 0.05, "PBE0-D3(BJ)": 0.05, "r²SCAN-D4": 0.06, "B2GP-PLYP-D3(BJ)": -0.1}}, "starts_relaxed": {"by the learned potential": 36, "by DFT": 14}, "in_ωB97X-D3(BJ)": {"parts": [{"part": "W", "count": 1, "Hirshfeld_charge_e": 0.07, "Hirshfeld_spin": 0.04}, {"part": "CO", "count": 1, "distances_Å": {"W–C": 1.949}, "Hirshfeld_charge_e": -0.32, "Hirshfeld_spin": 0.21}, {"part": "CO", "count": 1, "distances_Å": {"W–C": 1.932}, "Hirshfeld_charge_e": -0.28, "Hirshfeld_spin": 0.13}, {"part": "NO", "count": 1, "distances_Å": {"W–N": 1.796}, "Hirshfeld_charge_e": -0.48, "Hirshfeld_spin": -0.38}], "angles_degrees": {"C–W–C": [76], "C–W–N": [103, 115]}, "zero_point_energy_eV": 0.612, "harmonic_wavenumbers_cm⁻¹": "42 81 86 281 392 411 465 484 519 532 578 615 1590 1861 1935", "atoms_Å": "W 0.000 0.000 0.000; C 1.520 -0.781 -0.937; O 2.490 -1.280 -1.372; C 1.335 1.397 0.033; O 2.164 2.221 0.097; N -0.148 -0.478 1.725; O 0.086 -0.829 2.865"}}], "notes_on_the_results": {"doubts": ["ωB97M-V is 0.69 eV from CCSD(T) for e⁻ + W(CO)2(NO) → W(CO)2⁺ + NO⁻ + e⁻ (and over 0.35 eV for 3 more thresholds), so the main value is unsure.", "CCSD(T) is unsure, since its triples move it by 0.92 eV for e⁻ + W(CO)2(NO) → W(CO)2⁺ + NO + 2 e⁻ (and over 0.6 eV for 1 more threshold).", "In the reference determinant of B2GP-PLYP-D3(BJ), W(CO)2(NO) is a mixture of spins (⟨S²⟩ is 0.92, against 0.75 for a pure doublet), which makes B2GP-PLYP-D3(BJ) less sure.", "The methods disagree on the spin of W(CO)2(NO)⁻: the triplet is lower in B2GP-PLYP-D3(BJ), by up to 0.10 eV. The relaxed W(CO)2(NO)⁻ is taken as the singlet in every method.", "In ωB97M-V, W(CO)2(NO)⁻ is a mixture of spins (⟨S²⟩ is 0.35, against 0.00 for a pure singlet), and no energy is corrected for that.", "In the reference determinant of CCSD(T), W(CO)(NO) is a mixture of spins (⟨S²⟩ is 0.97, against 0.75 for a pure doublet), which makes CCSD(T) and B2GP-PLYP-D3(BJ) less sure.", "The methods disagree on the spin of W(CO)(NO)⁺: the singlet is lower in B2GP-PLYP-D3(BJ), by up to 0.35 eV. The relaxed W(CO)(NO)⁺ is taken as the triplet in every method.", "In ωB97M-V, W(CO)(NO)⁺ is a mixture of spins (⟨S²⟩ is 2.19, against 2.00 for a pure triplet), and no energy is corrected for that.", "In ωB97M-V, W(CO)(NO)⁻ is a mixture of spins (⟨S²⟩ is 0.30, against 0.00 for a pure singlet), and no energy is corrected for that.", "The sextet of W(CO)2⁺ lies too close to its quartet to be sure of its spin.", "In ωB97M-V, W(CO)2⁻ is a mixture of spins (⟨S²⟩ is 1.28, against 0.75 for a pure doublet), and no energy is corrected for that.", "In the reference determinant of B2GP-PLYP-D3(BJ), W(CO)2(NO)⁻ at the neutral's structure is a mixture of spins (⟨S²⟩ is 2.32, against 2.00 for a pure triplet), which makes B2GP-PLYP-D3(BJ) less sure.", "In the reference determinant of CCSD(T), W(CO)2(NO) at the anion's structure is a mixture of spins (⟨S²⟩ is 1.19, against 0.75 for a pure doublet), which makes CCSD(T) and B2GP-PLYP-D3(BJ) less sure."]}, "run_times": ["ωB97X-D3(BJ) relaxations of a neutral species, with its vibrations, and its single points in four functionals and with spin–orbit coupling, and its ions at that structure, its Hartree–Fock orbitals and its dipole in small fields, in PySCF (7 atoms): 1,480 s on 8 vCPUs (AMD EPYC).", "CCSD(T) in a quadruple-zeta basis, in PySCF, 18 runs (5 to 7 atoms): 438 to 5,946 s each on 16 vCPUs (AMD EPYC, Intel Xeon).", "search over the ions' shapes, conformers and spins, with the learned potential OrbMol-v2, 3 runs (5 to 7 atoms): 26 to 47 s each on 4 vCPUs (AMD EPYC).", "ωB97X-D3(BJ) relaxations of a cation, with its vibrations, and its single points in four functionals and with spin–orbit coupling, in PySCF (7 atoms): 1,068 s on 8 vCPUs (Intel Xeon).", "ωB97X-D3(BJ) relaxations of an anion, with its vibrations, and its single points in four functionals and with spin–orbit coupling, in PySCF (7 atoms): 2,370 s on 8 vCPUs (Intel Xeon).", "search over shapes, conformers and spins, with the learned potential OrbMol-v2 (5 atoms): 30 s on 4 vCPUs (AMD EPYC).", "ωB97X-D3(BJ) relaxations of a neutral species, with its vibrations, and its single points in four functionals and with spin–orbit coupling, and its ions at that structure, its Hartree–Fock orbitals and its dipole in small fields, in PySCF, 4 runs (2 to 5 atoms): 21 to 1,550 s each on 4 vCPUs (AMD EPYC, Intel Xeon).", "ωB97X-D3(BJ) relaxations of a cation, with its vibrations, and its single points in four functionals and with spin–orbit coupling, in PySCF, 4 runs (2 to 5 atoms): 20 to 1,342 s each on 4 vCPUs (AMD EPYC).", "ωB97X-D3(BJ) relaxations of an anion, with its vibrations, and its single points in four functionals and with spin–orbit coupling, in PySCF, 3 runs (2 to 5 atoms): 55 to 1,804 s each on 4 vCPUs (AMD EPYC).", "CCSD(T) in a quadruple-zeta basis, in PySCF, 5 runs (2 atoms): 7 to 22 s each on 4 vCPUs (AMD EPYC).", "ωB97X-D3(BJ) relaxations of an anion, in PySCF (2 atoms): 14 s on 4 vCPUs (AMD EPYC).", "a repeat of two charges' ωB97M-V single points, for the orbital between them, in PySCF (7 atoms): 284 s on 8 vCPUs (AMD EPYC)."]}